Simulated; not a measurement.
{"formula": "ZnMn2O4", "space_group": "I4_1/amd", "property": "relaxed structure and ground state", "method": {"name": "RPBE", "program": "dft", "in_general": "The crystal is relaxed with density functional theory in a plane-wave PAW code, using RPBE, a GGA functional, with spin. DFT starts from a learned potential's guess (PET-MAD or PET-OMat) where that lies near the starting structure, and from the starting structure too where the guess goes far. A few collinear magnetic orders are tried wherever a moment survives, and the relaxation keeps the starting symmetry unless such an order lowers it. All this is at 0 K, for perfectly ordered crystals, without zero-point energy, spin–orbit coupling, a Hubbard U or long-range dispersion forces."}, "structure": {"origin_choice": 2, "cell": {"a": 5.775, "c": 9.697}, "sites": [["Zn", "4a", 0, 0.75, 0.125], ["Mn", "8d", 0, 0, 0.5], ["O", "16h", 0, 0.026, 0.2527]], "relaxed_in": "RPBE", "starting_structure": "a measured one from the Crystallography Open Database", "before_relaxation": {"space_group": "I4_1/amd", "origin_choice": 2, "cell": {"a": 5.722, "c": 9.236}, "sites": [["Zn", "4a", 0, 0.75, 0.125], ["Mn", "8d", 0, 0, 0.5], ["O", "16h", 0, 0.023, 0.261]]}}, "values": {"volume_Å3_per_atom": 11.55, "density_g_per_cm3": 4.91, "formation_energy_eV_per_atom": -1.523, "band_gap_eV": 1.08, "least_direct_gap_eV": 1.18, "magnetic_order": "antiferromagnetic", "net_spin_moment_μB_per_formula_unit": 0.0, "largest_atomic_spin_moment_μB": 3.15}, "measured": ["Measured at an unlisted temperature: a = 5.722 Å and c = 9.236 Å (Annales de Chimie, page 301, 1972; COD 9012842). The relaxed volume is 7.0% larger. In the measured cell, the relaxed fractional coordinates put every atom within 0.08 Å of its measured place."], "notes_on_the_results": {"notes": ["Relaxed ZnMn₂O₄: space group I4_1/amd, 14 atoms in the primitive cell, 11.55 Å³ per atom, 4.91 g/cm³", "Neighbours: Zn has 4 O at 2.02 Å [ZnO₄ tetrahedron, angles 104 to 112°]. Mn has 6 O (4 at 1.94 and 2 at 2.40 Å) [MnO₆ octahedron, uneven bonds, angles 84 to 96°]. O has 3 Mn (2 at 1.94 and 1 at 2.40 Å) and 1 Zn at 2.02 Å. The shortest Mn–Mn distance is 2.89 Å, Zn–Mn 3.45 Å and Zn–Zn 3.77 Å.", "Formation energy: −1.523 eV per atom, from hcp Zn (space group P6_3/mmc), α-Mn (space group I-43m, taken as ferrimagnetic, unlike the real metal) and O₂ molecules.", "Magnetism: antiferromagnetic, with no net moment. Spins are opposed in all of the Mn–Mn pairs at 2.89 Å and in half at 3.17 Å. The spins form alternating (110) layers, 2.0 Å apart. The moments within atomic spheres, whose radii are about 0.4 of each atom's shortest bond and so grow with it, are Mn ±3.15, O ±0.04 μB.", "This is the lowest state found from eight collinear starts. On the structure relaxed from parallel spins, rougher runs with fewer k-points give the states these energies in meV per Mn, by the share of Mn–Mn pairs that are opposed: this order (all at 2.90 Å, half at 3.18 Å and all at 5.66 Å), −86; all at 2.90 Å, half at 3.18 Å and none at 5.66 Å, −84; half at 2.90 Å, 3/4 at 3.18 Å and half at 5.66 Å, −64; half at 2.90 Å, half at 3.18 Å and half at 5.66 Å, −52; parallel, 0. With each relaxed and with the full k-points, this state lies 88 meV per Mn below parallel spins. The list leaves out further states, from −47 up.", "This order strains the crystal by up to 0.5%, which is averaged out in the structure above.", "Band gap (RPBE): 1.08 eV, indirect, from the zone-boundary point k = (0.5, 0.5, 0) to a point near k = (0.49, 0.49, 0.5). The least direct gap is 1.18 eV, at a point near k = (0.5, 0.5, 0.19). Here k is in the reciprocal axes of the conventional cell."]}, "run_times": {"this_calculation": ["RPBE single point, 13 runs (spin-polarised): from 8 s (14 atoms, 72 k-points, light settings) to 23 s (14 atoms, 256 k-points) on 4 vCPUs, summing to 3.1 min.", "RPBE single point (14 atoms, 245 k-points, spin-polarised): 6 s on 16 vCPUs (AMD EPYC).", "RPBE relaxation (14 atoms, 5×5×5 k-mesh, spin-polarised, 7 steps): 27 s on 4 vCPUs (Intel Xeon).", "RPBE relaxation (14 atoms, 75 k-points, spin-polarised, 5 steps): 6 s on 16 vCPUs (AMD EPYC).", "RPBE single point with band energies, 3 runs (14 atoms, 245 k-points, spin-polarised): from 6 s (bands at 44 k-points) to 19 s (bands at 137 k-points) on 16 vCPUs, summing to 35 s.", "Together these used 27 vCPU-minutes."]}}